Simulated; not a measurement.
{"formula": "Sr3ScRu2O9", "space_group": "P-3m1", "property": "magnetic moments under pressure", "method": {"name": "r²SCAN, from cells of slightly less and more volume with the shape and atoms relaxed, at 0 K", "program": "dft", "known_error": "In our tests of r²SCAN on three strongly magnetic metals, the net moment's fall with pressure was within 12% of the measured one in two of them, but three times too small in YFe₂, and in 29 crystals whose d ln m/d ln V was 1 or more, another meta-GGA found no magnetic order in half, and typically differed by a factor of two in the rest."}, "notes": ["The remaining notes are on the crystal's structure and ground state.", "Without a U, r²SCAN can turn an insulating oxide or halide with moments into a metal.", "r²SCAN can give a metal moments that are too large, or that the real one lacks, and can choose the wrong order."], "caution": "The crystal's structure or ground state is in some doubt; see the notes after the results.", "structure": {"cell": {"a": 5.617, "c": 6.888}, "sites": [["Sr", "1a", 0, 0, 0], ["Sr", "2d", "1/3", "2/3", 0.3324], ["Sc", "1b", 0, 0, 0.5], ["Ru", "2d", "1/3", "2/3", 0.834], ["O", "3e", 0.5, 0, 0], ["O", "6i", 0.1714, 0.8286, 0.6735]], "relaxed_in": "r²SCAN", "starting_structure": "a calculated one from the Alexandria database"}, "values": {"log_moment_slope_with_log_volume": 0.16, "hydrostatic_bulk_modulus_GPa": 174}, "ground_state": {"method": "r²SCAN", "program": "dft", "energy_above_hull_meV_per_atom": 9, "magnetic_order": "antiferromagnetic"}, "notes_on_the_results": {"notes": ["With 2% less and more volume (steps of 0.02 in ln V), and the shape and atoms relaxed, in the same magnetic order, the pressure changes by +3.64 and −3.32 GPa, which is a bulk modulus of 174 GPa. Each 1% of volume changes a by 0.33% and c by 0.34%.", "The integral of the spin density's size, which is 0.34 μB per atom, changes by −0.32% when squeezed and by +0.31% when stretched, so d ln m/d ln V is 0.16.", "The remaining notes are on the crystal's structure and ground state.", "The crystal lies 9 meV per atom above another structure of this formula, one built by analogy with a form of Sr₃CaRu₂O₉, in space group P2_1/c.", "The Ru ions lie on a symmetry axis and, by a rough count from the net moment, may have their d level partly filled, and no run started from a Jahn–Teller distortion that alternates from ion to ion. So r²SCAN could have missed a gap that needs such a distortion, or an order of the orbitals or charges.", "The ground state leaves out spin–orbit coupling, which is strong on Ru, and can change or remove the moments, and with them the order and any gap."]}, "run_times": {"this_property": ["r²SCAN relaxation in a fixed cell, 5 runs (30 atoms, 243 k-points, spin-polarised): from 23 s (2 steps) to 74 s (5 steps) on 16 vCPUs, summing to 3.6 min."]}}